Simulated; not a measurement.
{"material": "amorphous SiO₂/largely crystalline HfO₂ with an oxide layer of 75% Pr and 25% Zr", "family": "dipole layers between amorphous silica and largely crystalline hafnia", "design": {"dopant": "Zr", "codopant": "Pr", "share": 75}, "added_cations_1e14_per_cm2": {"Pr": 5.44, "Zr": 1.81}, "method": "Learned potentials made this structure. NEP89 quenched the two films, and PET-MAD relaxed them, and then, with every mass set to 25 u, melted the middle of the stack at 5000 K, held it at 3200 K for 4.5 ps, cooled it to 1400 K in 9 ps and then to 100 K, and relaxed it. r²SCAN in our DFT code at 500 eV (PAW, Γ point, dipole correction) then relaxed it for up to 12 steps, towards 0.12 eV/Å. Atoms tagged 0 stayed where the potentials put them, and those tagged 2 moved as one body. The undoped stacks' and crystalline oxides' values were calculated beforehand in our DFT code, with the same PAW files. A threshold shift is the vacuum step of a blank, which is the same stack with a layer of HfO₂, less this stack's. The learned potential is poor for open 4f shells, so it melted La in place of Pr, and only the DFT relaxation tells the two apart. There Pr is trivalent, with its 4f electrons held in the core, so their levels are left out of the gap.", "check_against_measurements": "This method missed its check: for six elements, differences between mean shifts were 0.32 V off, where 0.25 was allowed and predicting no change gives 0.44. That supports a large change's direction, and not its size. The other quantities are unchecked. No measured shift was compared for Pr. No measured shift was compared for Zr.", "limits": "There is no silicon channel, gate metal or fixed charge, and the layer was put at the interface by hand. The potentials have no explicit long-range electrostatics. PET-MAD's energies favour large dipoles more than r²SCAN's do, so it probably exaggerates differences between layers. The slab's free faces can set its gap. The melt's height is fixed by an assumed volume for each oxide, which the added thickness mostly repeats.", "note": "This is one small glass. Its step scatters from glass to glass by 0.6 to 1.2 V, depending on the layer, so only the mean of many is a prediction. A state's shares are as our DFT code divides it among the atoms, and another division would give other shares.", "caution": "Some of these results are doubtful; see the notes after them.", "zero_of_the_shifts": "The blank only adds HfO₂ to HfO₂, which should shift nothing, yet its vacuum step lies 0.26 ± 0.05 V from that of the stack with no layer, for an unknown cause. So the zero of these shifts is unsure by about that much, and those from the blank were mostly more negative than the measured ones.", "threshold_shift_of_all_cells_V": {"mean": -0.411, "standard_error": 0.062, "cells": 128, "mean_from_the_stack_with_no_layer": -0.146}, "r2SCAN": {"vacuum_step_hafnia_less_silica_eV": -0.461, "slab_gap_eV": 4.013, "highest_filled_state_shares": {"O": 0.95, "Si": 0.0, "Hf": 0.04, "Pr": 0.0, "Zr": 0.0}, "lowest_empty_state_shares": {"O": 0.62, "Si": 0.05, "Hf": 0.12, "Pr": 0.2, "Zr": 0.01}, "threshold_shift_V": -1.2, "largest_force_left_eV_per_angstrom": 0.416, "dopants": {"Pr": {"effective_coordination_number": 5.21, "oxygen_bond_angstrom": 2.387, "share_of_its_oxygens_on_Si": 0.39, "share_of_its_oxygens_on_Hf": 0.52}, "Zr": {"effective_coordination_number": 6.52, "oxygen_bond_angstrom": 2.164, "share_of_its_oxygens_on_Si": 0.0, "share_of_its_oxygens_on_Hf": 0.93}}, "Si_O_Si_bridges": 44, "oxygens_on_one_Si": 8, "O_O_bonds": 0}, "structure_from_the_learned_potentials": {"cell_angstrom": [10.5, 10.5, 29.0], "elements": "O O O O O O Si O O O O Si O Si O O O O O O Si Si O O O Si O O Si Si O O Si O O O Si Si O O O Si O Si O Si O O O O O Si Si Si O O Si Si O Si O Si O Si O O O Si O O O Si O Hf Hf O O Hf O Hf Hf O O Hf O O Hf O O O O O Hf Hf Hf O O O O O O Hf O Hf O O O Hf O Hf O Hf Hf Hf O O Hf O O O O O O Hf O O O O O O O O Hf O O O Hf Hf O O Hf Hf O O Pr O Pr O Zr O O O Zr O Pr O Pr O O O O O Pr Pr O", "tags": "011100101001001010101011100101000010110010110100011001110010010011011101122211221122222221111111222122221222111221111121211112221121122121222111111111111111111111111", "positions_angstrom": [[5.513, 0.102, 5.352], [9.419, 0.955, 9.716], [10.252, 6.094, 12.326], [6.546, 7.029, 9.817], [1.048, 9.253, 6.115], [4.401, 6.578, 8.24], [4.379, 3.486, 9.509], [0.268, 1.223, 5.311], [3.294, 2.518, 12.955], [9.171, 1.807, 7.297], [7.974, 6.078, 5.182], [6.171, 4.504, 11.617], [6.774, 4.021, 6.161], [9.333, 6.546, 7.924], [5.145, 0.666, 12.623], [2.059, 8.61, 8.429], [8.467, 9.057, 9.774], [5.366, 3.629, 8.242], [9.193, 6.631, 9.534], [2.837, 3.448, 8.802], [5.21, 7.613, 9.143], [8.251, 4.642, 5.961], [4.898, 4.663, 10.55], [7.941, 7.634, 11.79], [5.761, 3.254, 12.654], [6.03, 10.327, 8.366], [4.247, 4.987, 6.198], [4.128, 8.188, 10.207], [10.263, 1.562, 8.449], [2.475, 8.523, 10.068], [8.074, 7.434, 7.37], [4.642, 2.486, 5.943], [9.298, 1.867, 5.677], [9.106, 3.44, 5.239], [8.218, 0.372, 11.9], [2.879, 0.58, 5.851], [4.68, 2.117, 12.165], [1.166, 5.905, 11.529], [4.71, 0.629, 7.825], [7.489, 8.835, 5.256], [0.698, 2.73, 13.601], [4.408, 0.924, 6.235], [2.349, 9.801, 11.0], [1.882, 3.252, 12.668], [7.22, 0.104, 7.312], [9.384, 5.836, 13.722], [5.75, 8.758, 8.129], [9.016, 5.047, 7.35], [2.831, 7.26, 6.295], [1.438, 2.797, 11.132], [5.962, 8.31, 13.53], [1.318, 0.357, 6.231], [1.547, 7.996, 7.022], [1.474, 3.605, 9.706], [8.702, 4.385, 13.687], [1.071, 5.117, 10.104], [7.268, 7.373, 5.936], [4.265, 6.544, 6.618], [7.597, 4.091, 11.061], [5.257, 3.793, 6.63], [1.049, 0.831, 7.768], [6.945, 7.16, 12.977], [5.643, 7.14, 5.976], [7.098, 10.354, 5.7], [4.45, 2.206, 10.532], [1.83, 7.305, 11.04], [0.276, 7.023, 7.304], [8.168, 0.044, 10.339], [8.119, 6.86, 14.08], [0.233, 3.026, 8.903], [8.124, 0.929, 5.039], [8.038, 7.563, 10.195], [2.282, 7.519, 16.52], [0.477, 1.922, 23.531], [0.478, 7.176, 23.529], [5.73, 3.075, 23.952], [2.307, 2.08, 19.8], [9.195, 3.523, 18.536], [9.232, 8.326, 23.954], [9.229, 9.762, 22.425], [0.553, 0.898, 19.758], [9.274, 10.063, 20.063], [2.223, 8.324, 23.955], [7.477, 7.178, 23.534], [7.477, 0.672, 21.944], [3.977, 0.672, 21.942], [2.228, 4.511, 22.432], [5.728, 8.326, 23.961], [9.228, 5.884, 23.902], [5.595, 10.016, 20.31], [5.69, 4.793, 20.271], [5.774, 7.313, 20.199], [5.773, 8.708, 18.777], [0.835, 6.136, 16.606], [7.476, 1.007, 19.81], [2.18, 7.352, 19.75], [7.481, 3.398, 22.138], [3.978, 5.924, 21.947], [0.481, 5.915, 21.949], [4.226, 2.19, 18.078], [0.479, 3.389, 22.14], [3.977, 7.174, 23.533], [5.725, 0.634, 23.899], [2.227, 9.759, 22.424], [5.601, 4.206, 16.538], [0.478, 8.639, 22.131], [2.23, 5.882, 23.904], [5.729, 4.515, 22.428], [7.254, 10.131, 18.364], [3.982, 0.915, 19.816], [9.065, 9.847, 16.342], [5.727, 9.763, 22.43], [9.232, 4.513, 22.431], [7.554, 6.248, 19.846], [4.254, 7.443, 18.171], [9.281, 4.792, 20.293], [5.791, 3.597, 18.591], [0.694, 10.09, 18.153], [2.226, 3.071, 23.96], [7.539, 4.858, 18.395], [3.978, 3.397, 22.143], [8.621, 1.572, 14.317], [2.2, 4.901, 20.338], [3.914, 6.106, 19.891], [0.234, 7.537, 18.018], [9.227, 0.632, 23.898], [3.979, 8.646, 22.144], [0.477, 0.665, 21.946], [9.23, 7.352, 20.01], [3.378, 10.066, 14.992], [7.477, 5.925, 21.95], [9.256, 2.058, 19.986], [2.197, 8.673, 18.266], [9.228, 3.074, 23.957], [5.726, 5.884, 23.902], [3.987, 10.062, 18.033], [7.478, 1.928, 23.527], [0.409, 6.186, 19.878], [7.477, 8.646, 22.143], [2.226, 0.629, 23.896], [3.977, 1.924, 23.528], [4.064, 0.818, 16.313], [2.307, 10.029, 20.205], [0.387, 4.929, 18.237], [7.314, 3.267, 15.37], [9.296, 3.316, 16.482], [4.214, 5.961, 16.292], [2.05, 4.914, 12.535], [2.341, 3.269, 17.992], [0.453, 2.295, 18.158], [5.9, 1.107, 15.599], [2.394, 1.989, 16.36], [9.101, 8.993, 18.228], [5.716, 2.065, 20.081], [9.125, 2.616, 12.15], [6.09, 5.835, 12.59], [3.795, 9.434, 12.859], [10.38, 6.125, 14.94], [6.629, 0.321, 9.784], [3.923, 4.769, 18.378], [7.431, 2.367, 18.207], [2.272, 4.76, 16.378], [0.056, 1.491, 15.837], [7.454, 10.188, 14.543], [7.415, 7.643, 18.18]]}, "structure_after_r2SCAN": {"cell_angstrom": [10.5, 10.5, 29.0], "elements": "O O O O O O Si O O O O Si O Si O O O O O O Si Si O O O Si O O Si Si O O Si O O O Si Si O O O Si O Si O Si O O O O O Si Si Si O O Si Si O Si O Si O Si O O O Si O O O Si O Hf Hf O O Hf O Hf Hf O O Hf O O Hf O O O O O Hf Hf Hf O O O O O O Hf O Hf O O O Hf O Hf O Hf Hf Hf O O Hf O O O O O O Hf O O O O O O O O Hf O O O Hf Hf O O Hf Hf O O Pr O Pr O Zr O O O Zr O Pr O Pr O O O O O Pr Pr O", "tags": "011100101001001010101011100101000010110010110100011001110010010011011101122211221122222221111111222122221222111221111121211112221121122121222111111111111111111111111", "positions_angstrom": [[5.513, 0.102, 5.352], [9.445, 0.935, 9.709], [10.188, 6.241, 12.024], [6.529, 6.974, 9.752], [1.048, 9.253, 6.115], [4.401, 6.578, 8.24], [4.377, 3.411, 9.487], [0.268, 1.223, 5.311], [3.458, 2.772, 12.8], [9.171, 1.807, 7.297], [7.974, 6.078, 5.182], [6.306, 4.31, 11.48], [6.774, 4.021, 6.161], [9.333, 6.546, 7.924], [4.892, 0.546, 12.609], [2.059, 8.61, 8.429], [8.467, 9.043, 9.721], [5.366, 3.629, 8.242], [9.157, 6.632, 9.531], [2.837, 3.448, 8.802], [5.197, 7.621, 9.138], [8.251, 4.642, 5.961], [4.937, 4.533, 10.551], [7.724, 7.766, 11.741], [5.973, 2.985, 12.44], [6.03, 10.327, 8.366], [4.247, 4.987, 6.198], [4.145, 8.253, 10.187], [10.263, 1.562, 8.449], [2.508, 8.609, 10.063], [8.074, 7.434, 7.37], [4.642, 2.486, 5.943], [9.298, 1.867, 5.677], [9.106, 3.44, 5.239], [8.276, 0.327, 11.855], [2.879, 0.58, 5.851], [4.703, 2.016, 12.041], [1.134, 5.997, 11.332], [4.71, 0.629, 7.825], [7.489, 8.835, 5.256], [0.876, 2.855, 13.466], [4.408, 0.924, 6.235], [2.34, 9.816, 11.087], [2.015, 3.423, 12.538], [7.22, 0.104, 7.312], [9.435, 5.903, 13.458], [5.75, 8.758, 8.129], [9.016, 5.047, 7.35], [2.831, 7.26, 6.295], [1.464, 2.895, 11.057], [5.724, 7.94, 13.597], [1.318, 0.357, 6.231], [1.547, 7.996, 7.022], [1.466, 3.663, 9.623], [8.857, 4.428, 13.359], [1.067, 5.194, 9.913], [7.268, 7.373, 5.936], [4.265, 6.544, 6.618], [7.705, 3.964, 10.832], [5.257, 3.793, 6.63], [1.049, 0.831, 7.768], [6.87, 7.038, 12.912], [5.643, 7.14, 5.976], [7.098, 10.354, 5.7], [4.448, 2.073, 10.414], [1.844, 7.368, 10.933], [0.276, 7.023, 7.304], [8.178, 0.021, 10.3], [8.135, 6.838, 13.93], [0.204, 3.033, 8.895], [8.124, 0.929, 5.039], [7.986, 7.567, 10.163], [2.758, 7.906, 15.424], [1.027, 2.685, 22.907], [1.027, 7.94, 22.906], [6.28, 3.838, 23.329], [2.869, 2.814, 19.206], [9.73, 4.104, 17.958], [9.781, 9.089, 23.33], [9.778, 10.525, 21.802], [1.128, 1.467, 19.185], [9.86, 10.715, 19.484], [2.772, 9.087, 23.332], [8.027, 7.941, 22.911], [8.027, 1.436, 21.321], [4.526, 1.435, 21.319], [2.777, 5.274, 21.809], [6.278, 9.089, 23.338], [9.778, 6.647, 23.279], [6.189, 10.711, 19.654], [6.246, 5.535, 19.654], [6.246, 8.012, 19.505], [6.305, 9.371, 18.092], [1.347, 6.503, 15.9], [7.975, 1.631, 19.189], [2.799, 8.087, 18.824], [8.031, 4.162, 21.514], [4.527, 6.687, 21.324], [1.03, 6.678, 21.326], [4.762, 2.749, 17.45], [1.029, 4.152, 21.517], [4.527, 7.938, 22.91], [6.274, 1.398, 23.276], [2.776, 10.522, 21.8], [6.118, 4.645, 15.974], [1.027, 9.402, 21.507], [2.78, 6.645, 23.28], [6.279, 5.278, 21.805], [7.891, 10.709, 17.734], [4.48, 1.568, 19.25], [9.69, 10.064, 15.737], [6.277, 10.526, 21.806], [9.781, 5.276, 21.808], [8.081, 6.885, 19.19], [4.838, 8.094, 17.268], [9.863, 5.518, 19.648], [6.276, 4.238, 18.05], [1.277, 10.62, 17.522], [2.775, 3.834, 23.337], [8.061, 5.431, 17.816], [4.528, 4.16, 21.52], [9.027, 1.654, 14.016], [2.739, 5.699, 19.739], [4.446, 6.832, 19.215], [0.866, 8.022, 17.215], [9.776, 1.395, 23.274], [4.528, 9.409, 21.521], [1.027, 1.428, 21.322], [9.822, 8.018, 19.267], [3.293, 10.428, 15.116], [8.026, 6.688, 21.326], [9.714, 2.709, 19.402], [2.759, 9.176, 17.099], [9.778, 3.837, 23.334], [6.275, 6.647, 23.278], [4.464, 10.648, 17.545], [8.028, 2.692, 22.903], [1.036, 6.838, 19.2], [8.026, 9.409, 21.52], [2.776, 1.393, 23.273], [4.526, 2.688, 22.905], [4.463, 1.362, 15.886], [2.814, 10.837, 19.723], [1.03, 5.432, 17.632], [7.731, 3.282, 15.141], [9.824, 3.708, 15.976], [4.822, 6.419, 15.586], [2.045, 5.067, 12.347], [2.824, 3.861, 17.377], [0.975, 2.824, 17.638], [6.309, 1.195, 15.175], [2.835, 2.552, 15.826], [9.692, 9.489, 17.72], [6.235, 2.756, 19.504], [9.35, 2.607, 11.94], [6.241, 5.614, 12.491], [3.595, 9.326, 13.089], [10.525, 6.302, 14.539], [6.648, 0.331, 9.774], [4.437, 5.379, 17.812], [7.885, 2.943, 17.574], [2.839, 5.223, 15.682], [0.544, 1.713, 15.516], [7.945, 10.255, 14.23], [7.931, 8.226, 17.552]]}, "notes_on_the_results": {"known_limit": "Where our DFT code holds a lanthanide's 4f shell in the core, it uses pslibrary's PAW files with an added f projector. That projector was set by agreement with VASP, so a repeat in VASP isn't wholly independent. "}, "run_times": ["melt and quench of 2 cells with the learned potential PET-MAD, 64 runs (165 atoms): 2,134 to 5,197 s each on 4 vCPUs (AMD EPYC, Intel Xeon).", "r²SCAN relaxation in our DFT code, 128 runs (165 atoms): 143 to 984 s each on 16 vCPUs (AMD EPYC, Intel Xeon).", "HSE06 single point in our DFT code, 4 runs (165 atoms): 661 to 1,002 s each on 16 vCPUs (AMD EPYC, Intel Xeon)."]}